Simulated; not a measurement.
{"formula": "La2ScAlO6", "space_group": "P2_1/c", "property": "point defect", "of": {"defect": "N on O's site", "site": ["O", "4e", 0.3273, 0.2322, 0.0394]}, "method": {"name": "HSE06 supercell at one k-point, with the atoms held where r²SCAN left them after a search in PBEsol, and corrected for its size", "program": "VASP 6.6.1, with our DFT code for the band gap and the permittivities, and pydefect 0.10.1 for the correction"}, "notes": ["The remaining notes are on the crystal's structure and ground state.", "The gap in r²SCAN is typically 20 to 30% too narrow, by our tests."], "caution": "Some of these results are doubtful; see the notes after them.", "values": {"host_band_gap_eV": 5.91, "stable_charges": [3, 2, 0, -1], "further_charges_may_be_stable": true, "transition_levels": [{"charges": "+3/+2", "above_valence_band_eV": 1.38, "below_conduction_band_eV": 4.52}, {"charges": "+2/0", "above_valence_band_eV": 1.52, "below_conduction_band_eV": 4.39}, {"charges": "0/-1", "above_valence_band_eV": 2.04, "below_conduction_band_eV": 3.86}]}, "structure": {"cell": {"a": 5.555, "b": 5.548, "c": 9.593, "beta": 125.12}, "sites": [["La", "4e", 0.257, 0.0227, 0.7509], ["Sc", "2a", 0, 0, 0], ["Al", "2d", 0.5, 0, 0.5], ["O", "4e", 0.1869, 0.0118, 0.2605], ["O", "4e", 0.2743, 0.7136, 0.0391], ["O", "4e", 0.3273, 0.2322, 0.0394]], "relaxed_in": "r²SCAN", "starting_structure": "a calculated one from the Alexandria database"}, "ground_state": {"method": "r²SCAN", "program": "our DFT code", "energy_above_hull_meV_per_atom": 17, "magnetic_order": "none"}, "notes_on_the_results": {"notes": ["Charges from +3 to −1 were calculated, in a supercell of 80 atoms whose images lie 11.1 Å apart. There, at one mean-value k-point, away from Γ, VASP relaxed 20 defect structures with PBEsol, and then, with r²SCAN, the best at each charge that the defect held. A relaxation stops, often at its first step in the second functional, once it is predicted to gain under 4 meV more in the first or 8 meV in the second, and that gain is counted. One that runs out of steps may have up to 50 meV left. The size correction (after Kumagai and Oba) uses a static permittivity of 26 to 30 by axis. Of three sites it is on the one that is lowest at a charge of −1, by 0.00 and 0.02 eV in PBEsol. Its other charges were started only there, and on another site its levels may differ.", "VASP then ran HSE06 on five of the defect's structures and on the perfect cell, with the atoms held. Those are the states that were stable in r²SCAN or might become so, and the hybrid hasn't tested any other charge. The valence-band top is the perfect cell's highest level, moved by r²SCAN's step from its k-point to the true top, and the gap of 5.9 eV is HSE06's by our DFT code.", "As the Fermi level rises through the gap, the defect's charge goes from +3 to +2, then 0, then −1. (+3/+2) lies 1.38 eV above the valence-band top and 4.52 eV below the conduction-band bottom. (+2/0) lies 1.52 eV above the valence-band top and 4.39 eV below the conduction-band bottom. It takes more than one electron at once (negative U), and there the charge +1 lies 0.24 eV higher. (0/−1) lies 2.04 eV above the valence-band top and 3.86 eV below the conduction-band bottom.", "Counting from the valence-band top, the study from r²SCAN's energies, in the same gap, has (+3/+2) at 1.18 eV; (+2/0) at 1.45 eV; (0/−1) at 2.10 eV.", "At a charge of −1, it has 1 Al at 1.93 Å, 1 Sc at 2.03 Å and 3 La at 2.42 to 2.71 Å, where O had 1 Al at 1.92 Å, 1 Sc at 2.08 Å and 3 La at 2.46 to 2.81 Å. At a charge of 0, with one unpaired electron and 70% of the atoms' spin on one N, it has 1 Al at 1.95 Å, 1 Sc at 2.15 Å and 3 La at 2.48 to 2.77 Å, where O had 1 Al at 1.92 Å, 1 Sc at 2.08 Å and 3 La at 2.46 to 2.81 Å. At a charge of +2, with one unpaired electron and 67% of the atoms' spin on one N, it has 1 O at 1.42 Å, 1 Al at 1.95 Å and 1 La at 2.54 Å, where O had 1 Al at 1.92 Å, 1 Sc at 2.08 Å and 3 La at 2.46 to 2.81 Å (of which 2 La are now 2.99 to 3.35 Å away and 1 Sc is now 2.37 Å away), and lies 0.7 Å off the site. At a charge of +3, it has 2 O at 1.46 to 1.50 Å, 1 Al at 1.84 Å and 1 La at 2.49 Å, where O had 1 Al at 1.92 Å, 1 Sc at 2.08 Å and 3 La at 2.46 to 2.81 Å (of which 2 La are now 2.87 to 3.95 Å away and 1 Sc is now 3.30 Å away), and lies 1.3 Å off the site.", "Much of the conduction-band bottom lies on La, whose 4f levels r²SCAN misplaces, so the defect's levels are less sure than usual.", "No charge more positive than +3 was calculated, though it may reach one, so a level may be missing. Only the nearest neighbours are listed, so longer bonds may be left out.", "HSE06 often makes so wide a gap too narrow, by a few tenths of an eV or, in the widest, by over 2 eV, so levels may lie further from one edge or both than is given, and one just inside the true gap may be missed."], "on_the_method": {"known_error": "Only two deep acceptors' levels were checked, which were 0.06 and 0.13 eV deeper than measured."}}, "run_times": {"this_property": ["Our DFT code, r²SCAN single point (20 atoms, 36 k-points): 9 s on 4 vCPUs (Intel Xeon).", "Our DFT code, HSE06 single point with band energies (20 atoms, 24 k-points, bands at 4 k-points): 1.7 min on 16 vCPUs (AMD EPYC).", "Our DFT code, r²SCAN single point with band energies (20 atoms, 72 k-points, bands at 4 k-points): 17 s on 4 vCPUs (Intel Xeon).", "Our DFT code, r²SCAN DFPT Γ-point phonons, permittivity and Born charges with their ground state (20 atoms, 36 k-points, further k-points of its own for the field's response): 44 s on 16 vCPUs (AMD EPYC).", "pydefect, finite-size charge corrections, 26 runs: 2 to 4 s each on 4 vCPUs, summing to 68 s.", "Its runs, timed or not, include those on the perfect crystal, and the semilocal search for the defect's structures."]}}